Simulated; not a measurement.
{"formula": "BaY2Si2O7F2", "space_group": "P-1", "property": "surface energy and band edges", "of": {"face": "(1 0 -3)", "termination": "half a plane of O, with half a plane of O at 0.68 Å and F at 0.81 Å beneath it as cut"}, "method": {"name": "r²SCAN on a slab, with HSE06 for the band edges that are marked so", "program": "dft", "known_error": "In our tests on ten faces, ionisation energies were on average 0.4 eV off in HSE06 and 0.8 in r²SCAN, and up to 1.1 and 1.7 too low (MgO), and seven faces' affinities 0.3 and 0.4 eV off on average, and up to 0.9 and 1.2; the surface energy is untested."}, "notes": ["The band edges are the crystal's own, and leave out the face's states in the gap.", "The cut isn't flat, but goes round some atoms.", "The cut breaks 9.0 Y–O (2.24 to 2.63 Å), 5.4 Ba–O (2.76 to 3.04 Å) and 1.8 Ba–F (2.69 Å) bonds per nm², for the two new faces together.", "The slab is bare and stoichiometric. A learned potential (PET-OMat) chose its cut and starting positions, from which r²SCAN relaxed it, with its middle held. A reconstruction may have been missed.", "The remaining notes are on the crystal's structure and ground state.", "The gap in r²SCAN is typically 20 to 30% too narrow, by our tests."], "values": {"surface_energy_J_per_m2": 0.8, "ionisation_energy_eV": 7.33, "electron_affinity_eV": 1.47, "ionisation_energy_hse06_eV": 8.13, "electron_affinity_hse06_eV": 1.2, "gap_at_face_eV": 4.76, "filled_surface_states_above_valence_top_eV": 0.72, "empty_surface_states_below_conduction_bottom_eV": 0.39, "tensile_surface_stress_averaged_over_directions_N_per_m": 1.9, "outer_atoms_move_out_from_slab_middle_A": {"O": -0.33}}, "structure": {"cell": {"a": 5.168, "b": 6.842, "c": 11.744, "alpha": 92.96, "beta": 102.14, "gamma": 111.48}, "sites": [["Ba", "2i", 0.094, 0.3803, 0.2497], ["Y", "2i", 0.1729, 0.2017, 0.624], ["Y", "2i", 0.3166, 0.1948, 0.9559], ["Si", "2i", 0.2722, 0.9321, 0.218], ["Si", "2i", 0.372, 0.7516, 0.5656], ["O", "2i", 0.0215, 0.2737, 0.7909], ["O", "2i", 0.1272, 0.8534, 0.5558], ["O", "2i", 0.1722, 0.0587, 0.1168], ["O", "2i", 0.2942, 0.554, 0.6399], ["O", "2i", 0.3171, 0.0689, 0.3476], ["O", "2i", 0.4253, 0.7027, 0.4395], ["O", "2i", 0.448, 0.1183, 0.7846], ["F", "2i", 0.2862, 0.8261, 0.9457], ["F", "2i", 0.346, 0.4817, 0.0705]], "relaxed_in": "r²SCAN", "starting_structure": "a measured one from the Crystallography Open Database", "slab": {"atoms": 168, "thickness_A": 20.3, "surface_cell": {"a": 6.84, "b": 16.2, "gamma": 88.0}}}, "ground_state": {"method": "r²SCAN", "program": "dft", "energy_above_hull_meV_per_atom": 0, "magnetic_order": "none"}, "run_times": {"this_property": ["The learned potential PET-OMat, first guess at the structure, which DFT may not use (28 atoms): 11 s on 4 vCPUs (AMD EPYC).", "The learned potential PET-OMat, screening and relaxations of candidate slabs, 3 runs (at most 128 atoms): from 3.1 min (1 face) to 25 min (18 faces) on 16 vCPUs, summing to 32 min.", "r²SCAN relaxation in a fixed cell, 6 runs (cell with vacuum): from 19 s (28 atoms, 12 k-points, 8 steps) to 2.1 min (168 atoms, 3 k-points, 6 steps) on 16 vCPUs (AMD EPYC), summing to 5.9 min.", "r²SCAN single point, 11 runs: from 10 s (28 atoms, 32 k-points) to 88 s (168 atoms, 6 k-points, cell with vacuum) on 16 vCPUs (AMD EPYC), summing to 5.2 min.", "r²SCAN single point (28 atoms, 6 k-points, cell with vacuum): 18 s on 4 vCPUs (AMD EPYC).", "r²SCAN single point with band energies, 3 runs (cell with vacuum): from 44 s (56 atoms, 12 k-points, bands at 29 k-points) to 3.9 min (168 atoms, 6 k-points, bands at 17 k-points) on 16 vCPUs (AMD EPYC), summing to 5.8 min.", "r²SCAN single point with band energies, 2 runs (28 atoms, bands at 1 k-point): 18 s (18 k-points) and 21 s (24 k-points) on 4 vCPUs (AMD EPYC).", "HSE06 single point with band energies (28 atoms, 18 k-points, bands at 1 k-point): 25 s on 16 vCPUs (AMD EPYC).", "HSE06 single point, 2 runs (6 k-points, cell with vacuum): 4.0 min (28 atoms) and 29 min (56 atoms) on 16 vCPUs (AMD EPYC).", "HSE06 single point (112 atoms, 2 k-points, cell with vacuum): 58 min on 32 vCPUs (AMD EPYC).", "Together these used 53 vCPU-hours.", "These runs were for 3 cuts of its faces together."]}}